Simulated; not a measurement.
{"formula": "Sr3Ca3Ag4", "space_group": "Amm2", "property": "Bader charges", "method": {"name": "r²SCAN, with Bader's analysis of the density", "program": "our DFT code", "known_error": "In our tests on over 100 crystals, our DFT code's and VASP's mean charges of an element differed by 0.01 e in the median, and by about 0.3 e at most, in perchlorates, where our DFT code's match a calculation with all the electrons."}, "notes": ["Sites are numbered by element in the order of the structure's list, and are given only where an element's atoms differ by 0.05 e or more.", "A Bader charge is not an oxidation state: in a salt it's usually smaller, and in an alloy it also counts how the atoms share the space.", "Our own script averages the atoms' charges, and gives any maximum of the density on a bond between two like atoms of a non-metal or metalloid to those atoms.", "Electrons between the atoms, as in an electride, count as an atom's unless the density has a maximum there."], "structure": {"cell": {"a": 4.56, "b": 11.81, "c": 11.822}, "sites": [["Sr", "2a", 0, 0, 0], ["Sr", "4d", 0, 0.1687, 0.3358], ["Ca", "2a", 0, 0, 0.6653], ["Ca", "4e", 0.5, 0.2459, 0.5864], ["Ag", "2b", 0.5, 0, 0.213], ["Ag", "2b", 0.5, 0, 0.4643], ["Ag", "4e", 0.5, 0.1209, 0.829]], "relaxed_in": "r²SCAN", "starting_structure": "a calculated one from the Alexandria database"}, "values": {"mean_charges_e": {"Sr": 1.24, "Ca": 0.93, "Ag": -1.63}, "charges_of_unlike_sites_e": {"Ca1": 1.29, "Ca2": 0.76}, "mean_basin_volumes_Å3": {"Sr": 23.4, "Ca": 24.6, "Ag": 43.6}}, "ground_state": {"method": "r²SCAN", "program": "our DFT code", "energy_above_hull_meV_per_atom": 9, "magnetic_order": "none"}, "run_times": {"this_property": ["Our DFT code, r²SCAN single point with Bader charges (10 atoms, 288 k-points): 45 s on 4 vCPUs (AMD EPYC)."]}}